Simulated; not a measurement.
{"title": "On α-AlF₃(01-12) with one added AlF₃ unit, one Al atom takes 3 acac in exchange for the surface's halide", "sort": "ligand exchange", "process": "A model of a step in thermal atomic layer etching. Materials and reagents are varied systematically, so this pair needn't be a known or workable etch.", "surface": "α-AlF₃(01-12) with one added AlF₃ unit. The reacting atom is the added Al. It starts with 5 F as neighbours, of which 1 F is terminal.", "notation": "Each energy is that of its equation's right side less the left, so it's negative where energy is released. What isn't in square brackets is a gas. acac is acetylacetonate.", "series": [{"series": "On fluorides and fluorinated surfaces, a metal atom takes 3 acac in exchange for the surface's halide", "what_changes": "the surface", "here": "α-AlF₃(01-12) with one added AlF₃ unit"}, {"series": "On surfaces of AlF₃, a metal atom takes 3 acac in exchange for the surface's halide", "what_changes": "the face or the site", "here": "α-AlF₃(01-12) with one added AlF₃ unit"}, {"series": "On α-AlF₃(01-12) with one added AlF₃ unit, one Al atom takes 3 of an anionic ligand in exchange for the surface's halide", "what_changes": "the ligand", "here": "acac"}, {"series": "On α-AlF₃(01-12) with one added AlF₃ unit, one Al atom takes one acac after another", "what_changes": "their number", "here": 3}, {"series": "On fluorides and fluorinated surfaces, a metal atom takes as many acac as its valence", "what_changes": "the surface", "here": "α-AlF₃(01-12) with one added AlF₃ unit"}], "method": {"slab": "The slab was cut from the crystal, at r²SCAN+rVV10's lattice, as a stoichiometric and nonpolar one whose ending the learned potential PET-MAD chose. Both its sides were relaxed in r²SCAN+rVV10 before its lowest atoms were held. One formula unit was then put on top, in the lowest place that the potential found, as a model of a rough surface. For this record DFT relaxed all but the 56 held atoms of the slab's 196 (Al₄₉F₁₄₇), in a periodic cell of 13.87 by 13.87 Å at 88° (1.92 nm²) that is 32.5 Å high.", "dft": "Plane-wave PAW DFT in our DFT code, with a cutoff of 570 eV (around which the plane waves fade out), the Γ point alone, Gaussian smearing of 0.02 eV and a dipole correction. Each gas is one molecule in a box, at the same cutoff. Structures were converged on r²SCAN+rVV10's own forces, to 0.03 eV/Å unless a doubt says otherwise, by our optimiser, in which a learned potential only chooses the next point. Each energy is then a single point with a search for lower electronic states, magnetic ones included. The values in HSE06-D3(BJ), rev-vdW-DF2, RPBE and ωB97M-V are such single points on r²SCAN+rVV10's structures, and not those methods' own minima or saddles. RPBE has no dispersion term, so can put a state that dispersion binds, as it does a large adsorbed molecule, far too high.", "search": "Each changed surface was searched with the potential PET-MAD-S 1.6, learned from r²SCAN without spin, with D3(BJ) added, in 432 to 576 relaxations from random starts, short hot dynamics, ligands placed anew and hops of anions. Only forms in which every ligand is whole and bonded to the reacting atom, and no other metal atom has moved by over 1.6 Å, were counted. Those counts include a deeper search, from new starts and with more moves of anions, for the surface with 2 acac on its Al atom and 2 F fewer, the surface with 3 acac on its Al atom and 3 F fewer and the surface without its Al atom and 3 F. The vacancy was also searched without the limit on moves, which gained 0.1 eV at most. More starts were then made from these states' forms and their relatives' (with other ligands, or more or fewer, on this slab or a like one), and most were first relaxed and ranked with a second learned potential. Such a start led DFT to the given form of [the surface with 3 acac on its Al atom and 3 F fewer]. This record's counts and times leave out that ranking, and the starts that weren't kept. Molecules' shapes and spins were searched with the learned potential OrbMol-v2. DFT relaxed the lowest one or few of each, and its own lowest is given. A lower form may exist.", "crystal": "The bulk crystal is AlF₃ in the space group R-3c, relaxed in r²SCAN+rVV10, with a 5×5×5 mesh of k-points."}, "known_errors": ["This sort missed our check against the temperatures at which chlorosilanes and TiCl₄ begin to etch fluoride powders, which tests only an order. Over 17 cases, the energy of an atom's whole removal from one flat face in r²SCAN+rVV10 put 28 of 38 like pairs (74%) in the measured order, where the mark was 75% and chance gives 50%. Those cases rest on seven slabs, and no other ligand or sort of surface was tested.", "A search with twice the effort and another seed led DFT to a form of one of the changed surfaces over 0.1 eV lower in 11 of 46 repeated cases (by up to 1.33 eV). Those repeats were made without any deeper search. On halides, slabs with 1.5 to 2.1 times the atoms changed 12 cases' energies by 0.076 eV on average (2.1% of their mean size), and by at most 0.22. VASP, on the same structures and where it found the same total moments, changed 26 cases' energies by 0.035 eV on average (1.3% of their mean size), and by at most 0.18. A finer k-mesh changed 24 cases' energies by 0.007 eV on average (0.2% of their mean size), and by at most 0.08.", "With two or more ligands on the atom, one search alone can miss a far lower form. ", "Molecules and crystals passed our check of the changes between like cases, against measured or tabulated enthalpies, which include the vibrations that these energies lack. r²SCAN+rVV10's mean errors, with their shares of the enthalpies' mean size, were 0.17 eV (5%) for 19 sublimations of halides, 0.10 eV (9%) for 13 gaseous dimers and adducts, 0.31 eV (33%) for 9 gas reactions that each exchange two to four F for Cl (half of it from InF₃ alone) and 0.33 eV (35%) for 4 reactions that form gaseous acetylacetonates. In the first two groups its values mostly lie above the enthalpies. On r²SCAN+rVV10's structures the four shares were 4, 8, 50 and 52% in HSE06-D3(BJ); 11, 10, 39 and 46% in rev-vdW-DF2; 43, 42, 41 and 53% in RPBE; 4, 5, 35 and 24% in ωB97M-V.", "Energies are electronic ones, extrapolated to no smearing, with no zero-point, thermal or entropy terms and no spin–orbit coupling. They hold for this slab and coverage, and the slab's size wasn't varied for this case.", "These are differences between minima. No barrier was calculated, nor any decomposition of the ligands, and each gas is the one written molecule, though some would condense or form larger ones."], "values": [{"quantity": "energy to take up the last ligand from its acid", "definition": "[the surface with 2 acac on its Al atom and 2 F fewer] + Hacac → [the surface with 3 acac on its Al atom and 3 F fewer] + HF", "eV": {"r²SCAN+rVV10": -0.24, "HSE06-D3(BJ)": -0.16, "rev-vdW-DF2": -0.04, "RPBE": 1.44, "ωB97M-V": -0.43}, "agreement": "The 4 methods with dispersion agree on the sign, and span 0.39 eV, or 162% of r²SCAN+rVV10's value. RPBE, without dispersion, has the opposite sign to r²SCAN+rVV10."}, {"quantity": "energy for the atom to leave with its ligands", "definition": "[the surface with 3 acac on its Al atom and 3 F fewer] → [the surface without its Al atom and 3 F] + Al(acac)₃", "eV": {"r²SCAN+rVV10": 3.91, "HSE06-D3(BJ)": 3.61, "rev-vdW-DF2": 3.21, "RPBE": 0.27, "ωB97M-V": 3.98}, "agreement": "The 4 methods with dispersion agree on the sign, and span 0.77 eV, or 20% of r²SCAN+rVV10's value. RPBE, without dispersion, has the same sign as r²SCAN+rVV10."}, {"quantity": "energy for the atom to leave as its plain halide", "definition": "[the starting surface] → [the surface without its Al atom and 3 F] + AlF₃", "eV": {"r²SCAN+rVV10": 3.51, "HSE06-D3(BJ)": 3.19, "rev-vdW-DF2": 2.85, "RPBE": 1.82, "ωB97M-V": 3.32}, "agreement": "The 4 methods with dispersion agree on the sign, and span 0.66 eV, or 19% of r²SCAN+rVV10's value. RPBE, without dispersion, has the same sign as r²SCAN+rVV10."}, {"quantity": "energy of the whole removal from this site", "definition": "[the starting surface] + 3 Hacac → [the surface without its Al atom and 3 F] + Al(acac)₃ + 3 HF", "eV": {"r²SCAN+rVV10": 2.3, "HSE06-D3(BJ)": 2.02, "rev-vdW-DF2": 1.95, "RPBE": 1.61, "ωB97M-V": 1.98}, "agreement": "The 4 methods with dispersion agree on the sign, and span 0.35 eV, or 15% of r²SCAN+rVV10's value. RPBE, without dispersion, has the same sign as r²SCAN+rVV10."}, {"quantity": "energy of the whole removal from the bulk crystal", "definition": "[one Al atom's share of the bulk crystal] + 3 Hacac → Al(acac)₃ + 3 HF", "eV": {"r²SCAN+rVV10": 2.22, "HSE06-D3(BJ)": 1.96, "rev-vdW-DF2": 1.93, "RPBE": 1.61, "ωB97M-V": 1.91}, "agreement": "The 4 methods with dispersion agree on the sign, and span 0.31 eV, or 14% of r²SCAN+rVV10's value. RPBE, without dispersion, has the same sign as r²SCAN+rVV10."}, {"quantity": "energy to take up the last ligand from another reagent", "definition": "[the surface with 2 acac on its Al atom and 2 F fewer] + Sn(acac)₂ → [the surface with 3 acac on its Al atom and 3 F fewer] + SnF(acac)", "eV": {"r²SCAN+rVV10": -0.47, "HSE06-D3(BJ)": -0.39, "rev-vdW-DF2": -0.3, "RPBE": 0.87, "ωB97M-V": -0.58}, "agreement": "The 4 methods with dispersion agree on the sign, and span 0.28 eV, or 60% of r²SCAN+rVV10's value. RPBE, without dispersion, has the opposite sign to r²SCAN+rVV10."}, {"quantity": "energy of the whole removal from this site by that reagent", "definition": "[the starting surface] + 3 Sn(acac)₂ → [the surface without its Al atom and 3 F] + Al(acac)₃ + 3 SnF(acac)", "eV": {"r²SCAN+rVV10": 1.61, "HSE06-D3(BJ)": 1.33, "rev-vdW-DF2": 1.16, "RPBE": -0.09, "ωB97M-V": 1.53}, "agreement": "The 4 methods with dispersion agree on the sign, and span 0.45 eV, or 28% of r²SCAN+rVV10's value. RPBE, without dispersion, has the opposite sign to r²SCAN+rVV10."}], "notes": ["In the search for the surface with 2 acac on its Al atom and 2 F fewer, the learned potential met a form 0.34 eV below its own lowest, in which a ligand was no longer bonded to the reacting atom, and which DFT didn't calculate. That form was passed over, so the state may be metastable.", "In the search for the surface with 3 acac on its Al atom and 3 F fewer, the learned potential met a form 0.76 eV below the given one, in which a ligand was no longer bonded to the reacting atom, and which DFT didn't calculate. That form was passed over, so the state may be metastable.", "With 3 acac, the Al atom has moved 2.0 Å from its site."], "states": {"about": "All of these are r²SCAN+rVV10's, unless a key names another method. An atom's number is its place in the cell, and a bonded neighbour is any atom within about 1.3 times the sum of the covalent radii. A slab's gap and edges are those of the whole thin slab at its k-points, surface states and underside included, so they aren't the material's own. Where a molecule has no bound empty level, its LUMO is a state of its box. The dipole is the whole cell's, and is positive where its positive end is on top. Numbers differ from state to state. Positions are those of the reacting atom, its ligands and their bonded neighbours, or of the atoms around a vacancy, with the vacuum along +z.", "each": [{"state": "the starting surface", "formula": "Al₄₉F₁₄₇", "bonded_neighbours_Å": {"Al193": "F195 1.63, F181 1.83, F196 1.84, F194 1.84, F183 1.85"}, "bonds_that_tie_it_to_the_surface_Å": {"Al193": [1.83, 1.84, 1.84, 1.85]}, "bader_charges_e": {"Al193": 2.64}, "gap_eV": {"r²SCAN+rVV10": 6.67, "HSE06-D3(BJ)": 8.11}, "band_edges_from_the_vacuum_eV": {"r²SCAN+rVV10": {"highest_filled": -9.94, "lowest_empty": -3.27}, "HSE06-D3(BJ)": {"highest_filled": -11.13, "lowest_empty": -3.02}}, "dipole_e_Å": 0.18, "positions_Å": "F181 3.50 0.83 16.38; F183 1.04 3.36 16.57; Al193 2.30 2.06 16.99; F194 1.07 0.82 16.41; F195 2.34 2.02 18.61; F196 3.59 3.25 16.41"}, {"state": "the surface with 2 acac on its Al atom and 2 F fewer", "formula": "Al₄₉C₁₀H₁₄O₄F₁₄₅", "other_starts_relaxed_by_dft_lie_higher_by_eV": [0.01, 0.1, 0.53, 0.59], "bonded_neighbours_Å": {"Al192": "O201 1.75, O209 1.79, O215 1.83, F194 1.76, F180 1.87"}, "bonds_that_tie_it_to_the_surface_Å": {"Al192": [1.76, 1.87]}, "ligands'_bonds_to_metal_atoms_Å": ["acac: O195–Al17 1.80, O201–Al192 1.75", "acac: O209–Al192 1.79, O215–Al192 1.83"], "rise_from_its_starting_place_Å": 0.69, "bader_charges_e": {"Al192": 2.62, "O195": -1.36, "O201": -1.38, "O209": -1.37, "O215": -1.34, "sum over the ligands": -1.65}, "gap_eV": {"r²SCAN+rVV10": 3.62, "HSE06-D3(BJ)": 4.45}, "dipole_e_Å": 2.16}, {"state": "the surface with 3 acac on its Al atom and 3 F fewer", "formula": "Al₄₉C₁₅H₂₁O₆F₁₄₄", "other_starts_relaxed_by_dft_lie_higher_by_eV": [0.06, 0.06], "bonded_neighbours_Å": {"Al192": "F193 1.73, O208 1.75, O194 1.79, O200 1.84, O222 2.06"}, "bonds_that_tie_it_to_the_surface_Å": {"Al192": [1.73]}, "ligands'_bonds_to_metal_atoms_Å": ["acac: O194–Al192 1.79, O200–Al192 1.84", "acac: O208–Al192 1.75, O214–Al42 1.82", "acac: O222–Al35 1.92, O222–Al192 2.06, O228–Al34 1.84"], "rise_from_its_starting_place_Å": 0.78, "bader_charges_e": {"Al192": 2.62, "O194": -1.38, "O200": -1.34, "O208": -1.4, "O214": -1.36, "O222": -1.41, "O228": -1.34, "sum over the ligands": -2.5}, "gap_eV": {"r²SCAN+rVV10": 3.28, "HSE06-D3(BJ)": 4.13}, "band_edges_from_the_vacuum_eV": {"r²SCAN+rVV10": {"highest_filled": -6.03, "lowest_empty": -2.75}, "HSE06-D3(BJ)": {"highest_filled": -6.49, "lowest_empty": -2.36}}, "dipole_e_Å": 2.86, "positions_Å": "Al34 4.00 3.84 14.74; Al35 3.88 0.39 14.79; Al42 3.77 -3.10 14.79; Al192 1.95 0.25 17.76; F193 1.02 0.15 16.31; O194 2.18 1.89 18.44; C195 1.23 2.69 18.85; C196 1.65 4.10 19.06; C197 -0.06 2.26 19.12; C198 -0.42 0.91 19.07; C199 -1.80 0.47 19.40; O200 0.41 -0.01 18.73; H201 2.13 4.47 18.15; H202 2.38 4.14 19.87; H203 0.80 4.74 19.29; H204 -0.79 3.00 19.41; H205 -2.33 1.21 20.00; H206 -1.78 -0.49 19.90; H207 -2.34 0.35 18.45; O208 2.67 -1.32 18.11; C209 2.67 -2.28 18.98; C210 1.86 -2.11 20.22; C211 3.45 -3.41 18.82; C212 4.24 -3.79 17.71; C213 5.32 -4.79 17.93; O214 4.11 -3.27 16.57; H215 2.05 -2.91 20.94; H216 0.80 -2.12 19.94; H217 2.05 -1.14 20.68; H218 3.50 -4.07 19.68; H219 5.30 -5.54 17.14; H220 5.24 -5.27 18.90; H221 6.27 -4.26 17.86; O222 3.64 0.71 16.67; C223 4.76 0.82 17.44; C224 5.39 -0.45 17.91; C225 5.28 2.00 17.86; C226 4.86 3.34 17.58; C227 5.19 4.40 18.58; O228 4.24 3.67 16.55; H229 4.97 -0.76 18.88; H230 6.46 -0.30 18.05; H231 5.23 -1.26 17.22; H232 6.09 1.92 18.57; H233 4.69 5.33 18.32; H234 6.27 4.55 18.54; H235 4.93 4.08 19.59"}, {"state": "Hacac", "formula": "C₅H₈O₂", "bonded_neighbours_Å": {"H1": "O8 1.03"}, "bader_charges_e": {"H1": 0.65, "O8": -1.2}}, {"state": "HF", "formula": "HF", "bonded_neighbours_Å": {"H1": "F2 0.92"}, "bader_charges_e": {"H1": 0.72, "F2": -0.72}}, {"state": "the surface without its Al atom and 3 F", "formula": "Al₄₈F₁₄₄", "bonded_neighbours_Å": {"F180": "Al35 1.66", "F192": "Al45 1.66", "Al45": "F192 1.66, F173 1.84, F169 1.84, F182 1.85, F174 1.86, F168 1.90", "Al34": "F150 1.73, F173 1.76, F149 1.76, F148 1.76, F152 1.76", "Al47": "F146 1.73, F65 1.75, F169 1.76, F145 1.76, F175 1.76", "F182": "Al16 1.76, Al45 1.85", "Al16": "F101 1.73, F102 1.75, F100 1.76, F182 1.76, F103 1.76"}, "gap_eV": {"r²SCAN+rVV10": 6.76, "HSE06-D3(BJ)": 8.2}, "dipole_e_Å": 0.0, "positions_Å": "Al16 -2.95 3.88 14.53; Al34 3.98 3.88 14.53; Al45 0.55 3.86 14.92; Al47 0.38 0.41 14.53; F180 3.59 0.81 16.50; F182 -1.21 4.09 14.41; F192 0.24 4.27 16.49"}, {"state": "Al(acac)₃", "formula": "AlC₁₅H₂₁O₆", "bonded_neighbours_Å": {"Al1": "O8 1.88, O2 1.88, O36 1.88, O16 1.88, O30 1.88, O22 1.88"}, "bader_charges_e": {"Al1": 2.62, "O2": -1.32, "O8": -1.32, "O16": -1.32, "O22": -1.32, "O30": -1.32, "O36": -1.32}, "homo_lumo_gap_eV": {"r²SCAN+rVV10": 3.59, "HSE06-D3(BJ)": 4.42}, "positions_Å": "Al1 10.84 9.76 11.18; O2 11.13 9.95 13.03; C3 12.07 9.47 13.73; C4 12.01 9.80 15.20; C5 13.12 8.70 13.23; C6 13.22 8.37 11.87; C7 14.37 7.53 11.39; O8 12.39 8.73 10.98; H9 12.02 10.88 15.32; H10 12.83 9.36 15.76; H11 11.06 9.44 15.60; H12 13.87 8.33 13.91; H13 13.98 6.63 10.92; H14 15.05 7.25 12.19; H15 14.91 8.08 10.62; O16 9.86 8.18 11.48; C17 8.62 8.04 11.68; C18 8.15 6.63 11.88; C19 7.70 9.10 11.73; C20 8.09 10.43 11.56; C21 7.06 11.53 11.63; O22 9.28 10.81 11.35; H23 8.40 6.05 10.99; H24 7.08 6.57 12.06; H25 8.69 6.19 12.71; H26 6.66 8.88 11.91; H27 7.09 12.09 10.70; H28 7.34 12.22 12.43; H29 6.06 11.15 11.80; O30 10.51 9.58 9.33; C31 10.87 10.33 8.38; C32 10.44 9.91 7.01; C33 11.63 11.50 8.55; C34 12.07 11.94 9.80; C35 12.88 13.19 9.92; O36 11.83 11.34 10.89; H37 9.35 9.84 6.99; H38 10.82 8.91 6.81; H39 10.77 10.59 6.24; H40 11.89 12.08 7.67; H41 12.35 13.90 10.56; H42 13.08 13.66 8.95; H43 13.83 12.96 10.41"}, {"state": "AlF₃", "formula": "AlF₃", "bonded_neighbours_Å": {"Al1": "F4 1.63, F3 1.63, F2 1.63"}, "bader_charges_e": {"Al1": 2.6, "F4": -0.87}}, {"state": "Sn(acac)₂", "formula": "SnC₁₀H₁₄O₄", "bonded_neighbours_Å": {"Sn1": "O8 2.15, O22 2.15, O2 2.26, O16 2.26"}, "bader_charges_e": {"Sn1": 1.45, "O22": -1.25}}, {"state": "SnF(acac)", "formula": "SnC₅H₇O₂F", "bonded_neighbours_Å": {"Sn1": "F2 1.96, O9 2.13, O3 2.13"}, "bader_charges_e": {"Sn1": 1.44, "F2": -0.76, "O9": -1.25}}]}, "run_times": ["r²SCAN+rVV10 relaxation in our DFT code, with the learned potential PET-MAD choosing the steps, 13 runs (192 to 235 atoms): 95 to 753 s each on 16 vCPUs (AMD EPYC, AMD EPYC 9755, Intel Xeon).", "r²SCAN+rVV10 single point in our DFT code, with a search for lower electronic states, 13 runs (192 to 235 atoms): 101 to 595 s each on 16 vCPUs (AMD EPYC, AMD EPYC 9755, Intel Xeon).", "search for low forms with the learned potential PET-MAD and D3(BJ), 9 runs (192 to 235 atoms): 4,066 to 9,093 s each on 16 vCPUs (AMD EPYC, Intel Xeon).", "search for low forms with the learned potential PET-MAD and D3(BJ) (196 atoms): 4,768 s on 32 vCPUs (AMD EPYC).", "rev-vdW-DF2 single point in our DFT code, with a search for lower electronic states, 5 runs (192 to 235 atoms): 75 to 201 s each on 16 vCPUs (AMD EPYC, AMD EPYC 9755, Intel Xeon).", "RPBE single point in our DFT code, with a search for lower electronic states, 5 runs (192 to 235 atoms): 63 to 161 s each on 16 vCPUs (AMD EPYC, AMD EPYC 9755, Intel Xeon).", "HSE06-D3(BJ) single point in our DFT code, with a search for lower electronic states, 2 runs (196 to 222 atoms): 17 to 24 s each on one H200.", "ωB97M-V single point in our DFT code, with a search for lower electronic states, 2 runs (196 to 222 atoms): 52 to 75 s each on one H200.", "HSE06-D3(BJ) single point in our DFT code, with a search for lower electronic states (235 atoms): 28 s on one H100.", "ωB97M-V single point in our DFT code, with a search for lower electronic states (235 atoms): 73 s on one H100.", "search for a molecule's low forms with the learned potential OrbMol-v2, 6 runs (2 to 43 atoms): 16 to 1,112 s each on 8 vCPUs (AMD EPYC).", "r²SCAN+rVV10 relaxation of a molecule in our DFT code, with the learned potential OrbMol-v2 choosing the steps, 6 runs (2 to 43 atoms): 12 to 823 s each on 16 vCPUs (AMD EPYC).", "r²SCAN+rVV10 single point of a molecule in our DFT code, with a search for lower electronic states, 4 runs (2 to 16 atoms): 29 to 53 s each on 8 vCPUs (AMD EPYC).", "rev-vdW-DF2 single point of a molecule in our DFT code, with a search for lower electronic states, 4 runs (2 to 16 atoms): 18 to 34 s each on 8 vCPUs (AMD EPYC).", "RPBE single point of a molecule in our DFT code, with a search for lower electronic states, 4 runs (2 to 16 atoms): 9 to 20 s each on 8 vCPUs (AMD EPYC).", "HSE06-D3(BJ) single point of a molecule in our DFT code, with a search for lower electronic states, 3 runs (15 to 29 atoms): 13 to 19 s each on one H200.", "ωB97M-V single point of a molecule in our DFT code, with a search for lower electronic states, 4 runs (15 to 43 atoms): 21 to 31 s each on one H200.", "HSE06-D3(BJ) single point of a molecule in our DFT code, with a search for lower electronic states, 2 runs (2 to 4 atoms): 19 to 20 s each on 8 vCPUs (AMD EPYC).", "ωB97M-V single point of a molecule in our DFT code, with a search for lower electronic states, 2 runs (2 to 4 atoms): 63 to 66 s each on 8 vCPUs (AMD EPYC).", "HSE06-D3(BJ) single point in our DFT code, with a search for lower electronic states, 2 runs (192 atoms): 418 to 428 s each on 16 vCPUs (AMD EPYC).", "ωB97M-V single point in our DFT code, with a search for lower electronic states, 2 runs (192 atoms): 1,727 to 2,219 s each on 16 vCPUs (AMD EPYC).", "r²SCAN+rVV10 single point of a molecule in our DFT code, with a search for lower electronic states, 2 runs (29 to 43 atoms): 47 to 74 s each on 16 vCPUs (AMD EPYC).", "rev-vdW-DF2 single point of a molecule in our DFT code, with a search for lower electronic states, 2 runs (29 to 43 atoms): 32 to 47 s each on 16 vCPUs (AMD EPYC).", "RPBE single point of a molecule in our DFT code, with a search for lower electronic states, 2 runs (29 to 43 atoms): 17 to 28 s each on 16 vCPUs (AMD EPYC).", "HSE06-D3(BJ) single point of a molecule in our DFT code, with a search for lower electronic states (43 atoms): 22 s on one H100.", "r²SCAN+rVV10 single point of the bulk crystal in our DFT code, with a search for lower electronic states (8 atoms): 4 s on 16 vCPUs (AMD EPYC).", "rev-vdW-DF2 single point of the bulk crystal in our DFT code, with a search for lower electronic states (8 atoms): 4 s on 16 vCPUs (AMD EPYC).", "RPBE single point of the bulk crystal in our DFT code, with a search for lower electronic states (8 atoms): 3 s on 16 vCPUs (AMD EPYC).", "HSE06-D3(BJ) single point of the bulk crystal in our DFT code, with a search for lower electronic states (8 atoms): 42 s on 16 vCPUs (AMD EPYC).", "ωB97M-V single point of the bulk crystal in our DFT code, with a search for lower electronic states (8 atoms): 23 s on one H200."]}